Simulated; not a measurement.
{"formula": "PrPt2", "space_group": "Fd-3m", "property": "relaxed structure and ground state", "method": {"name": "OFR2", "program": "VASP 6.6.1", "in_general": "The crystal is relaxed with density functional theory in VASP, a plane-wave PAW code, using OFR2, a meta-GGA functional that takes the density's Laplacian in place of the orbitals' kinetic energy, with spin. DFT starts from a learned potential's guess (PET-MAD or PET-OMat) where that lies near the starting structure, and from the starting structure too where the guess goes far. A few collinear magnetic orders are tried wherever a moment survives, and the relaxation keeps the starting symmetry unless such an order lowers it. All this is at 0 K, for perfectly ordered crystals, without zero-point energy, spin–orbit coupling, a Hubbard U or long-range dispersion forces. VASP gives the energies, forces and stresses, and our own optimiser moves the atoms and the cell, with the stress corrected for the finite cutoff. In our tests 14 of 17 magnets with up to four atoms gave a result, for 4 to 38 core-hours each, and most larger ones hadn't after three hours on 16 CPUs. Its stress missed its energy's slope by enough to move the volumes of elemental H, Mn and Fe by 4 to 5%, and its forces on Zr were noisy by up to 0.08 eV/Å. Two elements that it doesn't take here converged in it to energies that seem too low by over 0.1 eV per atom, and a compound could do the same.", "caveats": ["Holding 4f in the core can leave false steps in formation energy against La and Lu, which keep it in the valence. We haven't measured them in OFR2. A frozen 4f shell overstates the lanthanides' contraction. In our r²SCAN tests against measured cells, insulators' volumes were typically 2% too large with Pr or Nd and 1 to 2% too small with Dy to Tm, against 0.5% too large with Y, La or Lu.", "In our tests this functional took one or more elements, which it isn't run on, to energies that seem too low by over 0.1 eV per atom. A compound could do the same.", "Our PAW files hold the 4f electrons of Pr in the core, as those of a trivalent ion, so its 4f moments and levels are left out unless a method treats that shell by name."]}, "notes": ["Pr is calculated as trivalent, with its 4f electrons held in the core, so their moment and levels are left out.", "Holding 4f in the core can leave false steps in formation energy against La and Lu, which keep it in the valence. We haven't measured them in OFR2. A frozen 4f shell overstates the lanthanides' contraction. In our r²SCAN tests against measured cells, insulators' volumes were typically 2% too large with Pr or Nd and 1 to 2% too small with Dy to Tm, against 0.5% too large with Y, La or Lu."], "structure": {"origin_choice": 2, "cell": {"a": 7.737}, "sites": [["Pr", "8a", 0.125, 0.125, 0.125], ["Pt", "16d", 0.5, 0.5, 0.5]], "relaxed_in": "OFR2", "starting_structure": "a measured one from the Crystallography Open Database", "before_relaxation": {"space_group": "Fd-3m", "origin_choice": 2, "cell": {"a": 7.709}, "sites": [["Pr", "8a", 0.125, 0.125, 0.125], ["Pt", "16d", 0.5, 0.5, 0.5]]}}, "values": {"volume_Å3_per_atom": 19.3, "density_g_per_cm3": 15.23, "formation_energy_eV_per_atom": -1.072, "band_gap_eV": 0.0, "magnetic_order_without_4f_moments": "none"}, "measured": ["Measured at an unlisted temperature: a = 7.709 Å (Cryst. Electr. Field Eff. f-Electron Magn., Proc. 4th Int. Conf. 1981, 13, 1982; COD 1538203). The relaxed volume is 1.1% larger."], "notes_on_the_results": {"notes": ["Relaxed PrPt₂: space group Fd-3m, 6 atoms in the primitive cell, 19.30 Å³ per atom, 15.23 g/cm³", "Neighbours: Pr has 12 Pt at 3.21 Å and 4 Pr at 3.35 Å. Pt has 6 Pt at 2.74 Å and 6 Pr at 3.21 Å [icosahedron].", "Formation energy: −1.072 eV per atom, from double hcp Pr (space group P6_3/mmc) and fcc Pt (space group Fm-3m).", "Magnetism: no moments. No lower state came from starting with parallel spins. Pr's 4f moment is left out, since its 4f electrons are held in the core.", "Band gap (OFR2): none, so it is a metal. Its electrons could fill whole bands, but these overlap the next by at least 0.76 eV. The density of states at the Fermi level, averaged over about 0.1 eV, is 0.27 per eV per atom."]}, "run_times": {"this_calculation": ["The learned potential PET-OMat, first guess at the structure, which DFT may not use (6 atoms): 7 s on 4 vCPUs (Intel Xeon).", "VASP, OFR2 single point, 4 runs (6 atoms): from 54 s (4×4×4 k-mesh, spin-polarised, light settings) to 2.4 min (432 k-points) on 4 vCPUs, summing to 6.5 min.", "The learned potential PET-OMat, finite-difference Hessian to precondition DFT's relaxation (6 atoms): 10 s on 4 vCPUs (AMD EPYC).", "VASP, OFR2 relaxation (6 atoms, 6×6×6 k-mesh, 2 steps): 2.7 min on 4 vCPUs (AMD EPYC).", "VASP, OFR2 single point with band energies (6 atoms, 7×7×7 k-mesh, bands at 224 k-points): 6.8 min on 4 vCPUs (AMD EPYC).", "Together these used 65 vCPU-minutes."]}}